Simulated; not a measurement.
{"formula": "CdIn2Se4", "space_group": "Fd-3m", "property": "orbital make-up of the electronic states", "method": {"name": "r²SCAN+rVV10, with Löwdin's projections of the states", "program": "our DFT code", "known_error": "In our tests on 61 crystals, our DFT code and VASP agreed within 0.05 eV on a centre and 1 point on a share nine times in ten, but another choice of orbitals often changes a share by 10 to 60% of itself, and typically moves a centre by 0.1 eV, or by 0.3 for an early metal's d and 0.7 for a metal's p."}, "notes": ["Our DFT code projects the states on free atoms' orbitals, made orthogonal by Löwdin's method, and our own script averages over energy, so counts and shares are approximate.", "A shell's centre is the mean energy of the middle 80% of its filled states, over all its element's atoms, and its marks are the means around their 10% and 90% points. Its count includes its share of the bonds, so a formally empty shell has one too.", "In our tests against measurement (in arXiv:1505.05245 and arXiv:2007.11150), r²SCAN put the d states of Zn and Cd 1.6 to 3.2 eV too high.", "Energies are from the valence-band top, and states are counted down to −17 eV. A shell may have gaps between its marks, so its centre is a mean and needn't be a level. Weight in a distant band can pull a mark far out, and the centre too.", "The shares of the highest filled and the lowest empty state are means over any states that are degenerate with them. Those within 0.3 eV can differ, since a flatter band nearby can outweigh that state.", "These states are calculated without spin–orbit coupling, which would split In 5p and Se 4p."], "caution": "Some of these results are doubtful; see the notes after them.", "values": {"filled_shells": {"Cd 4d": {"electrons_per_atom": 10.0, "centre_eV": -7.95, "lower_mark_eV": -8.1, "upper_mark_eV": -7.8}, "In 5s": {"electrons_per_atom": 1.0, "centre_eV": -5.57, "lower_mark_eV": -11.7, "upper_mark_eV": -3.5}, "In 5p": {"electrons_per_atom": 1.6, "centre_eV": null, "lower_mark_eV": null, "upper_mark_eV": -1.3}, "Se 4p": {"electrons_per_atom": 4.7, "centre_eV": -1.95, "lower_mark_eV": -4.8, "upper_mark_eV": -0.3}}, "shares_within_0.3_eV_of_the_valence_band_top_percent": {"Se 4p": 96, "Cd 4d": 1, "In 5p": 1, "the rest": 2}, "shares_within_0.3_eV_of_the_conduction_band_bottom_percent": {"In 5s": 34, "Se 4p": 11, "In 5p": 1, "the rest": 54}, "shares_of_the_highest_filled_state_percent": {"Se 4p": 97, "Cd 4d": 1, "the rest": 2}, "shares_of_the_lowest_empty_state_percent": {"In 5s": 39, "Se 4p": 1, "the rest": 60}}, "structure": {"origin_choice": 2, "cell": {"a": 11.384}, "sites": [["Cd", "8a", 0.125, 0.125, 0.125], ["In", "16d", 0.5, 0.5, 0.5], ["Se", "32e", 0.259, 0.259, 0.259]], "relaxed_in": "r²SCAN+rVV10", "starting_structure": "a calculated one from the Materials Project"}, "ground_state": {"method": "r²SCAN+rVV10", "program": "our DFT code", "energy_above_hull_meV_per_atom": 0, "magnetic_order": "none"}, "notes_on_the_results": {"notes": ["Part of In 5p lies far down, among the s bands, which pull its lower mark down to −12.7 eV, and can pull its centre too, which comes out at −5.41 eV, so neither is given as a value.", "At the conduction-band bottom the band is so light that few k-points lie near it, so the shares within 0.3 eV of it may be off by 10 points.", "The rest of the states lies in shells that aren't named, such as most elements' outer s, or in no orbital, as between the atoms. At the conduction-band bottom it is so large that the named shells are a poor description. Most metals' empty p shells aren't projected on, so their neighbours' counts and shares take in part of that weight.", "The remaining notes are on the crystal's structure and ground state.", "At its size, the gap in r²SCAN+rVV10 is typically 20 to 40% too narrow, by our tests, and can be under half the real one."]}, "run_times": {"this_property": ["Our DFT code, r²SCAN+rVV10 single point with density of states (14 atoms, 5×5×5 k-mesh, 9×9×9 k-mesh for the density of states): 18 s on 16 vCPUs (AMD EPYC)."]}}